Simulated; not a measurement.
{"formula": "Rb3TlPu2O9", "space_group": "P-3m1", "property": "orbital make-up of the electronic states", "method": {"name": "r²SCAN+U (U = 1 eV on Pu), with Löwdin's projections of the states", "program": "dft", "known_error": "We haven't tested it with a U on an f shell, and without a U another choice of orbitals often changes a share by 10 to 60% of itself, and typically moves a centre by 0.1 eV, or by 0.3 for an early metal's d and 0.7 for a metal's p."}, "notes": ["The DFT code projects the states on free atoms' orbitals, made orthogonal by Löwdin's method, and our own script averages over energy, so counts and shares are approximate.", "A shell's centre is the mean energy of the middle 80% of its filled states, over all its element's atoms, and its marks are the means around their 10% and 90% points. Its count includes its share of the bonds, so a formally empty shell has one too.", "What a shell has below the lowest energy that is counted, as in the 2s bands of N, O and F, is left out, so its count can be short.", "Energies are from the valence-band top, and states are counted down to −12 eV, or −17 for Rb 4p and Tl 6s. A shell may have gaps between its marks, so its centre is a mean and needn't be a level. Weight in a distant band can pull a mark far out, and the centre too.", "The U lowers the filled states of the shell that it acts on and raises the empty ones, so these figures depend on its size.", "In reality the 5f states of Pu are much changed by spin–orbit coupling and by correlation, which are left out, so their figures are only a rough guide.", "The shares of the highest filled and the lowest empty state are means over any states that are degenerate with them. Those within 0.3 eV can differ, since a flatter band nearby can outweigh that state.", "The rest of the states lies in shells that aren't named, such as most elements' outer s, or in no orbital, as between the atoms. Most metals' empty p shells aren't projected on, so their neighbours' counts and shares take in part of that weight.", "The d shell of Pu is wide enough to take in part of the neighbours' states, so its weight in the filled states can be too high.", "These states are calculated without spin–orbit coupling, which would split Rb 4p and Tl 6p.", "The remaining notes are on the crystal's structure and ground state.", "The ground state's two gaps alone don't show whether spin–orbit coupling has inverted the bands.", "With spin–orbit coupling a gap in r²SCAN+U is usually too narrow, unless the bands are inverted, so it needn't be nearer the real one than the gap without.", "r²SCAN+U can choose the wrong magnetic order, or give one to a crystal that really has none."], "caution": "The crystal's structure or ground state is in some doubt; see the notes after the results.", "structure": {"cell": {"a": 6.18, "c": 7.744}, "sites": [["Rb", "1a", 0, 0, 0], ["Rb", "2d", "1/3", "2/3", 0.348], ["Tl", "1b", 0, 0, 0.5], ["Pu", "2d", "1/3", "2/3", 0.8488], ["O", "3e", 0.5, 0, 0], ["O", "6i", 0.1864, 0.8136, 0.7041]], "relaxed_in": "r²SCAN+U (U = 1 eV on Pu)", "starting_structure": "a calculated one from the Alexandria database"}, "values": {"filled_shells": {"Rb 4p": {"electrons_per_atom": 5.9, "centre_eV": -9.71, "lower_mark_eV": -10.0, "upper_mark_eV": -9.4}, "Tl 6s": {"electrons_per_atom": 1.6, "centre_eV": -3.39, "lower_mark_eV": -5.7, "upper_mark_eV": -0.1}, "Tl 6p": {"electrons_per_atom": 0.6, "centre_eV": -3.53, "lower_mark_eV": -6.9, "upper_mark_eV": -1.6}, "Pu 6d": {"electrons_per_atom": 1.7, "centre_eV": -3.87, "lower_mark_eV": -6.2, "upper_mark_eV": -2.9}, "Pu 5f": {"electrons_per_atom": 4.7, "centre_eV": -2.69, "lower_mark_eV": -3.8, "upper_mark_eV": -1.2}, "O 2p": {"electrons_per_atom": 4.6, "centre_eV": -2.77, "lower_mark_eV": -4.4, "upper_mark_eV": -1.2}}, "shares_within_0.3_eV_of_the_valence_band_top_percent": {"Pu 5f": 33, "O 2p": 30, "Tl 6s": 25, "Pu 6d": 2, "the rest": 10}, "shares_within_0.3_eV_of_the_conduction_band_bottom_percent": {"Pu 5f": 78, "O 2p": 17, "Pu 6d": 2, "Tl 6p": 1, "the rest": 3}, "shares_of_the_highest_filled_state_percent": {"O 2p": 36, "Tl 6s": 28, "Pu 5f": 23, "Pu 6d": 3, "the rest": 10}, "shares_of_the_lowest_empty_state_percent": {"Pu 5f": 84, "O 2p": 9, "Pu 6d": 4, "the rest": 2}}, "ground_state": {"method": "r²SCAN+U", "program": "dft", "energy_above_hull_meV_per_atom": 124, "magnetic_order": "antiferromagnetic", "kind_of_order_is_decided_in_this_method": false}, "notes_on_the_results": {"notes": ["The highest energy at which Rb 4p holds most of the states is −9.35 eV, and the next band begins 3.45 eV above that.", "The remaining notes are on the crystal's structure and ground state.", "The ground state's moments on plutonium are the spins alone, without the orbital moments that spin–orbit coupling brings. The real moments on plutonium, and their order, may be quite different, or they may vanish.", "The magnetic order is undecided, since a last start reached a state below the one that is given, and no other orders were tried there.", "Relaxed from the opposed order's symmetrised structure, with the net moment held at 4 μB in the primitive cell, the crystal reaches a state with parallel spins that lies 332 meV per Pu below the state that is given, with a gap of about 1.0 eV. That shifts atoms by up to 0.26 Å, and the gain includes any tilts or other moves that come with it. So it would distort, and the values are the undistorted crystal's.", "The electrons with a U may settle in several states, and this is the lowest that a search found in this cell."]}, "run_times": {"this_property": ["r²SCAN+U single point with density of states (15 atoms, 144 k-points, 847-point k-mesh for the density of states, spin-polarised): 1.8 min on 16 vCPUs (Intel Xeon)."]}}